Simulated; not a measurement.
{"formula": "CuInO2", "space_group": "R-3m", "property": "point defect", "of": {"defect": "V on Cu's site"}, "method": {"name": "DD-RSH-CAM supercell at one k-point, with the atoms held where r²SCAN left them after a search in PBEsol, and corrected for its size", "program": "VASP 6.6.1, with our DFT code for the band gap and the permittivities, and pydefect 0.10.1 for the correction", "known_error": "Only four levels of V to Ni in semiconductors were checked, which were 0.5 eV from measured ones on average and up to 1.2."}, "notes": ["Charges from +4 to 0 were calculated, in a supercell of 64 atoms whose images lie 9.6 Å apart. There, at one mean-value k-point, away from Γ, VASP relaxed 23 defect structures with PBEsol, and then, with r²SCAN, the best at each charge that the defect held. A relaxation stops, often at its first step in the second functional, once it is predicted to gain under 4 meV more in the first or 8 meV in the second, and that gain is counted. One that runs out of steps may have up to 50 meV left. The size correction (after Kumagai and Oba) uses a static permittivity of 6.7 to 9.0 by axis.", "The remaining notes are on the crystal's structure and ground state.", "r²SCAN binds monovalent Cu in oxides too weakly against divalent Cu and the metal, by about 0.1 eV for each Cu atom in our test against measurement. So it makes Cu₂O unstable against CuO and Cu, though the real one is stable.", "r²SCAN puts Cu's and Ag's filled d levels too high, so such a compound's gap is typically 0.8 to 1.5 eV too narrow, and can close."], "caution": "Some of these results are doubtful; see the notes after them.", "structure": {"cell": {"a": 3.307, "c": 17.318}, "sites": [["Cu", "3a", 0, 0, 0], ["In", "3b", 0, 0, 0.5], ["O", "6c", 0, 0, 0.1056]], "relaxed_in": "r²SCAN", "starting_structure": "a measured one from the Crystallography Open Database"}, "values": {"stable_charges": null, "transition_levels": null}, "ground_state": {"method": "r²SCAN", "program": "our DFT code", "energy_above_hull_meV_per_atom": 21, "magnetic_order": "none"}, "notes_on_the_results": {"notes": ["VASP then ran DD-RSH-CAM on five of the defect's structures and on the perfect cell, with the atoms held. Those are the states that were stable in r²SCAN or might become so, and the hybrid hasn't tested any other charge. The valence-band top is the perfect cell's highest level, moved by r²SCAN's step from its k-point to the true top, and the gap of 2.5 eV is DD-RSH-CAM's by our DFT code. DD-RSH-CAM's share of exact exchange falls from 100% at short range to 20% at long range, which is the inverse of the crystal's electronic permittivity, and is half way between at 0.4 Å. In our tests DD-RSH-CAM gives Cu₂O its measured gap, but makes those of CuCl, CuBr and CuI 0.5 to 0.8 eV too wide.", "Its levels in DD-RSH-CAM aren't settled, since not every run finished soundly.", "Counting from the valence-band top, the study from r²SCAN's energies, in HSE06's gap of 1.7 eV, has (+2/+1) at 0.51 eV; (+1/0) not settled. That puts (+2/+1) 1.17 eV below HSE06's conduction-band bottom.", "These further numbers aren't settled. By DD-RSH-CAM's own states, at +4, +2, +1 and 0, (+2/+1) lies 1.13 eV above the valence-band top."]}, "run_times": {"this_property": ["Our DFT code, r²SCAN DFPT permittivity and Born charges with their ground state (4 atoms, 500 k-points, further k-points of its own for the field's response): 21 s on 4 vCPUs (AMD EPYC).", "Our DFT code, RPA@r²SCAN dielectric matrix at one q-point with its ground state (4 atoms, 16 k-points, 491 empty bands, 150 eV screening cutoff): 3 s on 4 vCPUs (AMD EPYC).", "Our DFT code, DD-RSH-CAM single point (4 atoms, 256 k-points): 18 s on 16 vCPUs (AMD EPYC).", "Our DFT code, DD-RSH-CAM's screened stand-in single point with band energies (4 atoms, 256 k-points, bands at 2 k-points): 28 s on 16 vCPUs (AMD EPYC).", "Our DFT code, r²SCAN single point (4 atoms, 196 k-points): 5 s on 4 vCPUs (AMD EPYC).", "Our DFT code, HSE06 single point with band energies (4 atoms, 256 k-points, bands at 2 k-points): 20 s on 16 vCPUs (AMD EPYC).", "Our DFT code, r²SCAN single point with band energies (4 atoms, 432 k-points, bands at 4 k-points): 5 s on 4 vCPUs (AMD EPYC).", "Our DFT code, r²SCAN DFPT Γ-point phonons, permittivity and Born charges with their ground state (4 atoms, 500 k-points, further k-points of its own for the field's response): 23 s on 16 vCPUs (AMD EPYC).", "pydefect, finite-size charge corrections, 25 runs: 2 to 3 s each on 4 vCPUs, summing to 58 s.", "Its runs, timed or not, include those on the perfect crystal, and the semilocal search for the defect's structures."]}}